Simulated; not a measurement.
{"formula": "Sc4N2Se3", "space_group": "C2/m", "property": "relaxed structure and formation energy", "method": {"name": "r²SCAN", "program": "dft", "known_error": "On compounds other than oxides and halides in our tests, it missed measured formation enthalpies by 0.06 eV per atom and volumes by 1.6% on average. Its competing phases and elements may have used any of our builds. Put on one zero, their energies agreed within 0.13 meV per atom in nine of ten, but about one magnetic run in fifty ended in another state."}, "notes": ["A learned potential took the relaxation's first steps, and DFT finished it. No distortion of lower symmetry was looked for, except any that an order of spins or orbitals brings, so the crystal may be unstable against one.", "The hull is built from a list of measured and predicted phases of these elements, in the same method. Most of those were relaxed by a learned potential and then loosely by DFT, which in a few left the potential's cell as it was.", "In our tests the cohesive energies of 22 transition metals missed by 0.4 eV per atom on average, and a compound carries its elements' errors in proportion.", "A label such as Sc1 counts that element's sites, in the structure's order.", "The formation energy is relative to hcp Sc (ferromagnetic in r²SCAN, unlike the real metal; the moments lower that metal by about 40 meV per Sc atom), N₂ molecules and trigonal Se.", "Our list of phases has no other structure of this formula, so none was compared.", "The gap in r²SCAN is typically 20 to 30% too narrow, by our tests."], "values": {"formation_energy_eV_per_atom": -1.988, "energy_above_hull_meV_per_atom": 75, "cohesive_energy_eV_per_atom": 5.68, "band_gap_eV": 1.67, "gap_is_direct": false, "least_direct_gap_eV": 1.74, "density_g_per_cm3": 4.3, "volume_Å3_per_atom": 19.07, "magnetic_order": "none", "dimensions_of_bonding": 3, "is_polar": false, "nearest_neighbours_Å": {"Sc–N": 1.99, "Sc–Se": 2.66}, "neighbours": {"Sc1": "3 N (1 at 2.05 and 2 at 2.20 Å) and 3 Se (1 at 2.79 and 2 at 2.87 Å)", "Sc2": "1 N at 1.99 Å and 5 Se (2 at 2.66, 2 at 2.74 and 1 at 3.11 Å) [ScNSe₅ octahedron, uneven bonds, angles 79 to 107°]", "N": "4 Sc (1 at 1.99, 1 at 2.05 and 2 at 2.20 Å)", "Se1": "6 Sc (4 at 2.74 and 2 at 2.79 Å)", "Se2": "5 Sc (2 at 2.66, 2 at 2.87 and 1 at 3.11 Å)"}, "shortest_distances_of_other_pairs_Å": {"Sc–Sc": 3.1}, "lowest_mixture_of_other_formulas": [{"formula": "Sc2Se3", "space_group": "Fddd", "share_of_atoms": 0.556, "formation_energy_eV_per_atom": -1.97, "structure_is_from": "the Materials Project"}, {"formula": "ScN", "space_group": "Fm-3m", "share_of_atoms": 0.444, "formation_energy_eV_per_atom": -2.18, "structure_is_from": "the Materials Project"}], "energy_above_that_mixture_meV_per_atom": 75}, "structure": {"cell": {"a": 12.526, "b": 3.687, "c": 9.537, "beta": 128.78}, "sites": [["Sc", "4i", 0.236, 0, 0.3588], ["Sc", "4i", 0.4454, 0, 0.1599], ["N", "4i", 0.3553, 0, 0.6334], ["Se", "2a", 0, 0, 0], ["Se", "4i", 0.1687, 0, 0.7712]], "relaxed_in": "r²SCAN", "before_relaxation": {"source": "a guess, made by putting other elements into another crystal's structure, and relaxing or resizing it with learned potentials", "space_group": "C2/m", "cell": {"a": 12.508, "b": 3.685, "c": 9.631, "beta": 129.14}, "sites": [["Sc", "4i", 0.2376, 0, 0.3614], ["Sc", "4i", 0.4456, 0, 0.1592], ["N", "4i", 0.3539, 0, 0.634], ["Se", "2a", 0, 0, 0], ["Se", "4i", 0.166, 0, 0.7688]]}}, "notes_on_the_results": {"notes": ["Through its 3 N and 3 Se, Sc1 shares edges with 9 Sc, and corners with 4 Sc (Sc–N/Se–Sc 137 to 180°). Through its 1 N and 5 Se, Sc2 shares edges with 10 Sc, and corners with 5 Sc (Sc–N/Se–Sc 137 to 180°).", "The relaxed crystal is itself among the listed phases, one built by analogy with a form of Y₄N₂Se₃.", "No moments survive from a start with parallel spins.", "The band gap is indirect, from the zone-boundary point k = (1, 0, −0.5) to a point near k = (0.68, 0, −0.8). The least direct gap lies at the zone-boundary point k = (1, 0, −0.5). Here k is in the reciprocal axes of the conventional cell."]}, "run_times": {"relaxation_and_ground_state": ["The learned potential PET-MAD, first guess at the structure, which DFT may not use (9 atoms): 13 s on 4 vCPUs (AMD EPYC).", "r²SCAN single point, 2 runs (9 atoms): 10 s (48 k-points, spin-polarised) and 16 s (240 k-points) on 4 vCPUs (AMD EPYC).", "r²SCAN relaxation (9 atoms, 48 k-points, 5 steps): 10 s on 4 vCPUs (AMD EPYC).", "r²SCAN single point with band energies, 3 runs (9 atoms, 48 k-points): from 8 s (bands at 10 k-points) to 16 s (bands at 138 k-points) on 4 vCPUs, summing to 33 s.", "Together these used 5.5 vCPU-minutes."]}}